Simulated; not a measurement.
{"formula": "BaZn(SeO3)2", "space_group": "P2_1/c", "property": "band gap", "method": {"name": "HSE06, without phonons or spin–orbit coupling, but for the values that name the coupling", "program": "dft"}, "notes": ["HSE06's band edges were sought on its k-mesh, at points where the ground state's bands lie at or near their edges, and where its own levels pointed to a narrower gap. So a place that symmetry doesn't fix is usually taken from those bands, and is only rough.", "Coordinates of k are in the reciprocal axes of the conventional cell."], "caution": "The crystal's structure or ground state is in some doubt; see the notes after the results.", "values": {"band_gap_eV": 5.24, "gap_type": "indirect", "valence_top_at": "near k = (0.41, 0.08, −0.36)", "conduction_bottom_at": "near k = (0.26, 0, −0.6)", "least_direct_gap_eV": 5.34, "least_direct_gap_at": "near k = (0.29, 0, −0.57)", "band_gap_with_spin_orbit_eV": 5.24}, "measured": ["Measured on BaZn(SeO3)2 (monoclinic): optical gap 3.8 eV."], "structure": {"cell": {"a": 5.552, "b": 16.6, "c": 8.53, "beta": 123.26}, "sites": [["Ba", "4e", 0.0237, 0.2186, 0.1482], ["Zn", "4e", 0.2616, 0.0806, 0.9044], ["Se", "4e", 0.2852, 0.5661, 0.1701], ["Se", "4e", 0.4508, 0.6326, 0.8362], ["O", "4e", 0.0849, 0.6491, 0.6904], ["O", "4e", 0.1079, 0.6533, 0.1036], ["O", "4e", 0.191, 0.5298, 0.3184], ["O", "4e", 0.3667, 0.0928, 0.1638], ["O", "4e", 0.4548, 0.2179, 0.5408], ["O", "4e", 0.4563, 0.1521, 0.8225]], "relaxed_in": "r²SCAN", "starting_structure": "a calculated one from the Materials Project"}, "ground_state": {"method": "r²SCAN", "program": "dft", "energy_above_hull_meV_per_atom": 0, "band_gap_eV": 4.28, "magnetic_order": "none"}, "notes_on_the_results": {"notes": ["Spin–orbit coupling doesn't change the gap in r²SCAN on this structure, and so is taken not to change HSE06's.", "The remaining notes are on the crystal's structure and ground state.", "Learned potentials relaxed some other structures of this formula and put them higher, and DFT didn't calculate them, so one may still be lower."], "on_the_method": {"known_error": "In our tests on crystals other than halides to which it gave 4 to 6 eV, HSE06 missed 14 measured band gaps by 0.4 eV on average, nearly always too narrow, and 28 edges of absorption by as much, either way."}}, "run_times": {"this_property": ["HSE06 single point with band energies (40 atoms, 10 k-points, bands at 9 k-points): 67 s on 32 vCPUs (AMD EPYC).", "r²SCAN+SOC single point with band energies (40 atoms, 16 k-points, with a search for the band edges over many further k-points): 61 s on 16 vCPUs (AMD EPYC).", "Together these used 52 vCPU-minutes.", "Of these, the runs added for a study of the band edges with spin–orbit coupling (methods run: r²SCAN+SOC) used 16 vCPU-minutes.", "A calculation may also rest on runs that weren't added for it."]}}